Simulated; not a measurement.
{"formula": "La3BeAlS7", "space_group": "P6_3", "property": "point defect", "of": {"defect": "Pr on La's site"}, "method": {"name": "r²SCAN supercell at one k-point, searched from several starting structures in PBEsol, corrected for its size, and set against HSE06's band edges, with the 4f electrons of Pr held in the core, as many as Pr³⁺ has", "program": "VASP 6.6.1, with our DFT code for the band edges and the permittivity, and pydefect 0.10.1 for the correction", "known_error": "This sort of defect wasn't checked systematically, but donors' levels deeper than 0.1 eV were 0.4 eV from measured ones on average, and anion vacancies' 0.6 eV; any level at which the 4f shell of Pr gains or loses an electron is missing, and so is any charge that needs one, and localised holes were up to 0.8 eV too deep; formation energies were 0.5 eV off for Schottky and Frenkel pairs, nearly all in halides, and a like calculation of neutral oxygen vacancies was 0.8 eV off."}, "notes": ["Charges from +2 to −2 were calculated, in a supercell of 48 atoms whose images lie 10.2 Å apart. There, at one mean-value k-point, away from Γ, VASP relaxed 17 defect structures with PBEsol, and then, with r²SCAN, the best at each charge that the defect held. A relaxation stops, often at its first step in the second functional, once it is predicted to gain under 4 meV more in the first or 8 meV in the second, and that gain is counted. One that runs out of steps may have up to 50 meV left. The size correction (after Kumagai and Oba) uses a static permittivity of 16.6 to 19.7 by axis.", "The remaining notes are on the crystal's structure and ground state.", "The gap in r²SCAN is typically 20 to 30% too narrow, by our tests."], "caution": "Some of these results are doubtful; see the notes after them.", "structure": {"cell": {"a": 10.198, "c": 5.989}, "sites": [["La", "6c", 0.1411, 0.3916, 0], ["Be", "2b", "1/3", "2/3", 0.4126], ["Al", "2a", 0, 0, 0.2956], ["S", "2b", "1/3", "2/3", 0.7633], ["S", "6c", 0.0785, 0.2153, 0.5527], ["S", "6c", 0.1125, 0.5925, 0.2845]], "relaxed_in": "r²SCAN", "starting_structure": "a calculated one from the Materials Project"}, "values": {"host_band_gap_eV": 3.01, "stable_charges": [1, 0], "transition_levels": [{"charges": "+1/0", "above_valence_band_eV": 0.01, "below_conduction_band_eV": 3.0}], "formation_energy_with_fermi_level_at_valence_band_top_eV": {"+2": 0.27, "+1": 0.05, "0": 0.06}, "formation_energy_with_fermi_level_in_mid_gap_eV": 0.06, "growth_for_these_energies": {"favours_the_defect": "most", "chemical_potentials_from_elements_at_0_K_eV": {"Pr": -5.49, "La": -5.81}, "in_equilibrium_with": ["the phases into which the crystal would decompose, in its place", "solid La₂S₃ from the Materials Project", "solid LaPrS₃ from Alexandria"]}, "unpaired_electrons_outside_4f_shells": {"+1": 1, "0": 0}}, "ground_state": {"method": "r²SCAN", "program": "our DFT code", "energy_above_hull_meV_per_atom": 66, "magnetic_order": "none"}, "notes_on_the_results": {"notes": ["Aligned by the mean electrostatic potential, HSE06's valence-band top lies 0.34 eV below r²SCAN's, and its conduction-band bottom 0.14 eV above r²SCAN's, whose gap is 2.53 eV with the supercell's settings. Unless it is said below, a deep level stays put while those edges move, so its depth changes by that edge's shift.", "At the level (+1/0) the hole is localised on a single S (one with 1 Be, 2 La and 1 Pr neighbours), though it is at the point of spreading. Its energy is taken from the orbital that it empties, in the distorted cell with that orbital filled, since r²SCAN would spread it out, and moves with the valence-band top from r²SCAN to HSE06.", "At a charge of 0, it has 7 S at 2.78 to 3.10 Å, where La had 7 S at 2.79 to 3.11 Å. At a charge of +1 the defect has the localised hole. 47% of its orbital is on one S, with 23% in all on two more S nearby. The first S's bond to Be, of 2.13 Å, lengthens by 0.25 Å, its bond to Pr, of 2.78 Å, lengthens by 0.07 Å, and its 2 bonds to La, of 2.91 to 2.96 Å, lengthen by between 0.13 and 0.19 Å.", "At a charge of +2 it or the atoms near it can rearrange, but the best such structure that was found misses being stable by 0.21 eV where it comes nearest: it has 7 S at 2.73 to 3.14 Å, where La had 7 S at 2.79 to 3.11 Å, and lies 0.4 Å off the site, and one S atom has moved 1.1 Å off its site, and two S have formed a bond of 2.12 Å.", "These energies put the crystal 65 meV per atom above its competing phases of other formulas, so it is taken as level with them, which narrows the chemical potentials' range or fixes them.", "The 4f electrons of Pr are held in the core, so any band edge, level or trapping that they would bring is left out. Much of the conduction-band bottom lies on La, whose 4f levels r²SCAN misplaces, so the defect's levels are less sure than usual.", "These further numbers aren't settled. The distortion that traps the hole costs 0.81 eV, so that its light would peak at 2.19 eV.", "No growth is in equilibrium with so unstable a crystal. Its own atoms' chemical potentials are on average 0.07 eV higher than those that are used, and one element's may be many times that, which would shift the formation energies, but not the levels.", "The level (+1/0) lies so near the valence-band top that the charge +1 may not be stable. An electron that might trap itself beside it wasn't sought. Only the nearest neighbours are listed, so longer bonds may be left out. HSE06 often makes so wide a gap too narrow, by a few tenths of an eV or, in the widest, by over 2 eV, so levels may lie further from one edge or both than is given, and one just inside the true gap may be missed. The edges' error also passes into the formation energies of charged states, and of those with a shallow or localised carrier.", "The remaining notes are on the crystal's structure and ground state.", "The crystal lies 66 meV per atom above another structure of this formula, one from the Materials Project in space group P6_3 too but with its atoms arranged differently."]}, "run_times": {"this_property": ["Our DFT code, r²SCAN single point (24 atoms, 36 k-points): 31 s on 4 vCPUs (Intel Xeon).", "Our DFT code, HSE06 single point with band energies (24 atoms, 36 k-points, bands at 2 k-points): 1.7 min on 32 vCPUs (AMD EPYC).", "Our DFT code, r²SCAN single point with band energies (24 atoms, 45 k-points, bands at 4 k-points): 39 s on 4 vCPUs (Intel Xeon).", "Our DFT code, r²SCAN DFPT Γ-point phonons, permittivity and Born charges with their ground state (24 atoms, 45 k-points, further k-points of its own for the field's response): 2.8 min on 16 vCPUs (Intel Xeon).", "pydefect, finite-size charge corrections, 21 runs: 2 to 3 s each on 4 vCPUs (AMD EPYC), summing to 44 s.", "Its runs, timed or not, include those on the perfect crystal, and any on an element, but not those behind its hull of competing phases."]}}